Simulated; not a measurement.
{"formula": "Er(SeO3)F", "space_group": "P2_1/c", "property": "infrared spectrum", "method": {"name": "r²SCAN, from the harmonic vibrations at Γ and the Born charges", "program": "our DFT code", "known_error": "In our tests of r²SCAN on 200 measured infrared and Raman lines of 41 crystals, half of the frequencies were within 1.6% and nine in ten within 7%, soft ones worst, but no intensity was compared with a measurement; none of those tests used our PAW files with 4f in the core."}, "notes": ["By symmetry, the optical modes are 18Ag + 18Bg, seen in Raman spectra alone; and 17Au + 16Bu, seen in infrared spectra alone.", "Only a few kinds of bond are examined in naming a mode's motion, so it may also stretch others.", "The lines are at their harmonic, transverse frequencies. Stability away from Γ wasn't calculated. Intensities are areas, averaged over directions and for a mole of the formula as it's written. A relative one has the largest as 100, and is null where symmetry forbids the line. Brackets give the direction of the field that is absorbed. Only the main shares of the kinetic energy are given.", "The remaining notes are on the crystal's structure and ground state.", "Er is calculated as trivalent, with its 4f electrons held in the core, so their moment and levels are left out. Its PAW file is pslibrary's, regenerated with an added f projector that was set by agreement with VASP.", "The gap in r²SCAN is usually too narrow, but the 4f levels that are left out, above all Pr's and Tb's, can really lie inside a wide gap, and make the real one narrower still."], "values": {"infrared_active_lines": 33, "strongest_line_cm-1": 747, "its_intensity_km_per_mol": 600, "total_intensity_km_per_mol": 3276, "highest_polar_longitudinal_frequency_cm-1": 875, "lines": [{"frequency_cm-1": 62, "symmetry": "Bg", "relative_intensity": null, "raman_active": true, "kinetic_energy": "Er 56%, Se 30%"}, {"frequency_cm-1": 74, "symmetry": "Ag", "relative_intensity": null, "raman_active": true, "kinetic_energy": "Er 81%"}, {"frequency_cm-1": 91, "symmetry": "Au (∥ b)", "relative_intensity": 0, "raman_active": false, "kinetic_energy": "Er 58%, Se 25%"}, {"frequency_cm-1": 98, "symmetry": "Ag", "relative_intensity": null, "raman_active": true, "kinetic_energy": "Er 79%"}, {"frequency_cm-1": 104, "symmetry": "Bg", "relative_intensity": null, "raman_active": true, "kinetic_energy": "Er 61%, Se 28%"}, {"frequency_cm-1": 108, "symmetry": "Au (∥ b)", "relative_intensity": 2, "raman_active": false, "kinetic_energy": "Er 54%, Se 28%"}, {"frequency_cm-1": 109, "symmetry": "Ag", "relative_intensity": null, "raman_active": true, "kinetic_energy": "Er 73%"}, {"frequency_cm-1": 112, "symmetry": "Bu (⊥ b)", "relative_intensity": 1, "raman_active": false, "kinetic_energy": "Er 77%"}, {"frequency_cm-1": 115, "symmetry": "Au (∥ b)", "relative_intensity": 13, "raman_active": false, "kinetic_energy": "O 44%, F 37%, Er 16%"}, {"frequency_cm-1": 120, "symmetry": "Bu (⊥ b)", "relative_intensity": 9, "raman_active": false, "kinetic_energy": "Se 37%, Er 35%, O 16%"}, {"frequency_cm-1": 121, "symmetry": "Bg", "relative_intensity": null, "raman_active": true, "kinetic_energy": "Er 44%, O 30%"}, {"frequency_cm-1": 122, "symmetry": "Ag", "relative_intensity": null, "raman_active": true, "kinetic_energy": "Se 54%, O 25%, Er 19%", "motion": "shifts SeO₃ groups"}, {"frequency_cm-1": 131, "symmetry": "Bg", "relative_intensity": null, "raman_active": true, "kinetic_energy": "Se 46%, O 34%, Er 19%", "motion": "shifts SeO₃ groups"}, {"frequency_cm-1": 136, "symmetry": "Bu (⊥ b)", "relative_intensity": 6, "raman_active": false, "kinetic_energy": "F 47%, Se 29%"}, {"frequency_cm-1": 141, "symmetry": "Au (∥ b)", "relative_intensity": 5, "raman_active": false, "kinetic_energy": "F 39%, O 29%, Se 17%"}, {"frequency_cm-1": 149, "symmetry": "Ag", "relative_intensity": null, "raman_active": true, "kinetic_energy": "Se 53%, O 31%", "motion": "shifts SeO₃ groups"}, {"frequency_cm-1": 151, "symmetry": "Bu (⊥ b)", "relative_intensity": 0, "raman_active": false, "kinetic_energy": "O 78%, Se 16%", "motion": "turns SeO₃ groups"}, {"frequency_cm-1": 166, "symmetry": "Bg", "relative_intensity": null, "raman_active": true, "kinetic_energy": "Er 43%, O 28%, Se 24%"}, {"frequency_cm-1": 174, "symmetry": "Bg", "relative_intensity": null, "raman_active": true, "kinetic_energy": "Se 30%, O 27%, F 25%"}, {"frequency_cm-1": 177, "symmetry": "Au (∥ b)", "relative_intensity": 0, "raman_active": false, "kinetic_energy": "Er 49%, Se 31%, O 16%"}, {"frequency_cm-1": 178, "symmetry": "Bu (⊥ b)", "relative_intensity": 3, "raman_active": false, "kinetic_energy": "O 37%, Se 32%, F 23%"}, {"frequency_cm-1": 191, "symmetry": "Ag", "relative_intensity": null, "raman_active": true, "kinetic_energy": "O 78%", "motion": "turns SeO₃ groups"}, {"frequency_cm-1": 199, "symmetry": "Au (∥ b)", "relative_intensity": 0, "raman_active": false, "kinetic_energy": "Se 53%, O 26%, Er 20%", "motion": "shifts SeO₃ groups"}, {"frequency_cm-1": 206, "symmetry": "Ag", "relative_intensity": null, "raman_active": true, "kinetic_energy": "F 47%, Se 25%, O 24%"}, {"frequency_cm-1": 207, "symmetry": "Au (∥ b)", "relative_intensity": 0, "raman_active": false, "kinetic_energy": "O 40%, Se 33%, F 16%"}, {"frequency_cm-1": 209, "symmetry": "Ag", "relative_intensity": null, "raman_active": true, "kinetic_energy": "Se 34%, F 25%, O 22%"}, {"frequency_cm-1": 215, "symmetry": "Bu (⊥ b)", "relative_intensity": 38, "raman_active": false, "kinetic_energy": "Er 41%, Se 32%, O 27%"}, {"frequency_cm-1": 217, "symmetry": "Bg", "relative_intensity": null, "raman_active": true, "kinetic_energy": "O 60%, Se 20%", "motion": "turns SeO₃ groups"}, {"frequency_cm-1": 229, "symmetry": "Bg", "relative_intensity": null, "raman_active": true, "kinetic_energy": "F 29%, O 26%, Se 23%"}, {"frequency_cm-1": 242, "symmetry": "Bg", "relative_intensity": null, "raman_active": true, "kinetic_energy": "O 72%", "motion": "turns SeO₃ groups"}, {"frequency_cm-1": 246, "symmetry": "Bu (⊥ b)", "relative_intensity": 17, "raman_active": false, "kinetic_energy": "O 83%", "motion": "turns SeO₃ groups"}, {"frequency_cm-1": 256, "symmetry": "Au (∥ b)", "relative_intensity": 7, "raman_active": false, "kinetic_energy": "O 79%", "motion": "turns SeO₃ groups"}, {"frequency_cm-1": 266, "symmetry": "Ag", "relative_intensity": null, "raman_active": true, "kinetic_energy": "O 81%", "motion": "turns SeO₃ groups"}, {"frequency_cm-1": 275, "symmetry": "Bg", "relative_intensity": null, "raman_active": true, "kinetic_energy": "O 66%, F 24%", "motion": "turns SeO₃ groups"}, {"frequency_cm-1": 276, "symmetry": "Au (∥ b)", "relative_intensity": 9, "raman_active": false, "kinetic_energy": "O 76%"}, {"frequency_cm-1": 285, "symmetry": "Bu (⊥ b)", "relative_intensity": 5, "raman_active": false, "kinetic_energy": "O 90%", "motion": "turns SeO₃ groups"}, {"frequency_cm-1": 286, "symmetry": "Ag", "relative_intensity": null, "raman_active": true, "kinetic_energy": "O 78%, F 16%", "motion": "turns SeO₃ groups"}, {"frequency_cm-1": 313, "symmetry": "Bu (⊥ b)", "relative_intensity": 8, "raman_active": false, "kinetic_energy": "F 79%"}, {"frequency_cm-1": 325, "symmetry": "Ag", "relative_intensity": null, "raman_active": true, "kinetic_energy": "O 52%, F 41%"}, {"frequency_cm-1": 337, "symmetry": "Au (∥ b)", "relative_intensity": 16, "raman_active": false, "kinetic_energy": "F 70%, O 22%"}, {"frequency_cm-1": 340, "symmetry": "Au (∥ b)", "relative_intensity": 6, "raman_active": false, "kinetic_energy": "O 92%", "motion": "bends SeO₃ groups"}, {"frequency_cm-1": 354, "symmetry": "Bg", "relative_intensity": null, "raman_active": true, "kinetic_energy": "F 72%, O 17%"}, {"frequency_cm-1": 362, "symmetry": "Ag", "relative_intensity": null, "raman_active": true, "kinetic_energy": "O 60%, F 38%"}, {"frequency_cm-1": 376, "symmetry": "Bu (⊥ b)", "relative_intensity": 8, "raman_active": false, "kinetic_energy": "O 87%", "motion": "bends SeO₃ groups"}, {"frequency_cm-1": 384, "symmetry": "Bg", "relative_intensity": null, "raman_active": true, "kinetic_energy": "O 71%, F 21%", "motion": "bends SeO₃ groups"}, {"frequency_cm-1": 401, "symmetry": "Bu (⊥ b)", "relative_intensity": 58, "raman_active": false, "kinetic_energy": "F 76%", "motion": "stretches Er–F"}, {"frequency_cm-1": 405, "symmetry": "Ag", "relative_intensity": null, "raman_active": true, "kinetic_energy": "F 86%", "motion": "stretches Er–F"}, {"frequency_cm-1": 430, "symmetry": "Au (∥ b)", "relative_intensity": 0, "raman_active": false, "kinetic_energy": "F 48%, O 44%", "motion": "stretches Er–F"}, {"frequency_cm-1": 436, "symmetry": "Bg", "relative_intensity": null, "raman_active": true, "kinetic_energy": "O 51%, F 44%", "motion": "stretches Er–F and Er–O"}, {"frequency_cm-1": 445, "symmetry": "Bu (⊥ b)", "relative_intensity": 26, "raman_active": false, "kinetic_energy": "O 68%, Se 18%", "motion": "bends SeO₃ groups"}, {"frequency_cm-1": 449, "symmetry": "Ag", "relative_intensity": null, "raman_active": true, "kinetic_energy": "O 78%, Se 18%", "motion": "bends SeO₃ groups"}, {"frequency_cm-1": 474, "symmetry": "Au (∥ b)", "relative_intensity": 2, "raman_active": false, "kinetic_energy": "O 79%, Se 16%", "motion": "bends SeO₃ groups"}, {"frequency_cm-1": 475, "symmetry": "Bg", "relative_intensity": null, "raman_active": true, "kinetic_energy": "O 72%, F 15%", "motion": "bends SeO₃ groups"}, {"frequency_cm-1": 479, "symmetry": "Bu (⊥ b)", "relative_intensity": 34, "raman_active": false, "kinetic_energy": "O 84%", "motion": "bends SeO₃ groups"}, {"frequency_cm-1": 481, "symmetry": "Ag", "relative_intensity": null, "raman_active": true, "kinetic_energy": "O 89%", "motion": "bends SeO₃ groups"}, {"frequency_cm-1": 487, "symmetry": "Au (∥ b)", "relative_intensity": 25, "raman_active": false, "kinetic_energy": "O 55%, F 38%", "motion": "stretches Er–F and Er–O"}, {"frequency_cm-1": 490, "symmetry": "Bg", "relative_intensity": null, "raman_active": true, "kinetic_energy": "O 69%, F 18%", "motion": "bends SeO₃ groups"}, {"frequency_cm-1": 642, "symmetry": "Au (∥ b)", "relative_intensity": 71, "raman_active": false, "kinetic_energy": "O 83%", "motion": "stretches Se–O antisymmetrically"}, {"frequency_cm-1": 648, "symmetry": "Ag", "relative_intensity": null, "raman_active": true, "kinetic_energy": "O 83%", "motion": "stretches Se–O antisymmetrically"}, {"frequency_cm-1": 681, "symmetry": "Bu (⊥ b)", "relative_intensity": 22, "raman_active": false, "kinetic_energy": "O 84%", "motion": "stretches Se–O antisymmetrically"}, {"frequency_cm-1": 683, "symmetry": "Bg", "relative_intensity": null, "raman_active": true, "kinetic_energy": "O 85%", "motion": "stretches Se–O antisymmetrically"}, {"frequency_cm-1": 741, "symmetry": "Au (∥ b)", "relative_intensity": 7, "raman_active": false, "kinetic_energy": "O 84%, Se 15%", "motion": "stretches Se–O antisymmetrically"}, {"frequency_cm-1": 747, "symmetry": "Bu (⊥ b)", "relative_intensity": 100, "raman_active": false, "kinetic_energy": "O 86%", "motion": "stretches Se–O antisymmetrically"}, {"frequency_cm-1": 749, "symmetry": "Bg", "relative_intensity": null, "raman_active": true, "kinetic_energy": "O 85%", "motion": "stretches Se–O antisymmetrically"}, {"frequency_cm-1": 759, "symmetry": "Ag", "relative_intensity": null, "raman_active": true, "kinetic_energy": "O 82%, Se 17%", "motion": "stretches Se–O antisymmetrically"}, {"frequency_cm-1": 818, "symmetry": "Bu (⊥ b)", "relative_intensity": 37, "raman_active": false, "kinetic_energy": "O 89%", "motion": "stretches Se–O"}, {"frequency_cm-1": 822, "symmetry": "Au (∥ b)", "relative_intensity": 13, "raman_active": false, "kinetic_energy": "O 90%", "motion": "stretches Se–O symmetrically"}, {"frequency_cm-1": 823, "symmetry": "Ag", "relative_intensity": null, "raman_active": true, "kinetic_energy": "O 91%", "motion": "stretches Se–O symmetrically"}, {"frequency_cm-1": 841, "symmetry": "Bg", "relative_intensity": null, "raman_active": true, "kinetic_energy": "O 88%", "motion": "stretches Se–O"}]}, "structure": {"cell": {"a": 6.526, "b": 6.854, "c": 7.105, "beta": 98.58}, "sites": [["Er", "4e", 0.1377, 0.1413, 0.3245], ["Se", "4e", 0.3532, 0.6188, 0.2899], ["O", "4e", 0.1749, 0.0315, 0.6486], ["O", "4e", 0.1778, 0.6932, 0.7799], ["O", "4e", 0.4836, 0.1851, 0.361], ["F", "4e", 0.1636, 0.1179, 0.0252]], "relaxed_in": "r²SCAN", "starting_structure": "a calculated one from the Materials Project"}, "ground_state": {"method": "r²SCAN", "program": "our DFT code", "energy_above_hull_meV_per_atom": 0, "magnetic_order_without_4f_moments": "none"}, "notes_on_the_results": {"notes": ["The Born charges, as means over directions and each element's atoms, are 4.03 for Er, 2.95 for Se, −1.85 for O and −1.44 for F. A line's dipole needn't follow from the mean Born charges, since their principal values run from 2.17 to 3.63 for Se, from −3.17 to −0.84 for O and from −2.06 to −0.91 for F."]}, "run_times": {"this_property": ["Our DFT code, r²SCAN DFPT Γ-point phonons, permittivity and Born charges with their ground state (24 atoms, 36 k-points): 9.9 min on 16 vCPUs (AMD EPYC)."]}}